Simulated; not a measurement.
{"formula": "CoRu4Ir4", "space_group": "I4/mmm", "property": "optical response and colour of a metal", "method": {"name": "r²SCAN", "program": "dft", "known_error": "In our tests on 21 metals, its reflectance near 633 nm missed the measured one by 4 percentage points in the median, but by 19 to 28 in copper, TiN and AuAl₂, and in an earlier test by 38 in VN."}, "notes": ["The spectrum is that of independent particles, without local fields or spin–orbit coupling. The free electrons' damping isn't calculated, but taken as 0.1 eV. The transitions between bands are smeared by 0.1 eV, and their lifetimes, which would smooth peaks and dips, are left out.", "A reflectance is a flat surface's at normal incidence, and the colour is that of its mirror reflection in daylight. They and ε are means over polarisations. The film is free-standing and has that mean ε, and the sunlight is AM1.5G. The sphere is far smaller than the wavelength, and a value for a range is a mean over photon energy.", "These are the figures of the magnetic order that is given, and can change much with that order. The plasma energy and colour can be far off if the moments are false.", "The lowest plasmon is taken as the first energy at which ε₁ rises through zero with an ε₂ under 2, or under 5 if that zero is sharp.", "The remaining notes are on the crystal's structure and ground state.", "r²SCAN puts the magnetic metals Cr, Fe and Co too low in energy beside many of their compounds, so one that has been made can seem unstable, most of all where that element is among its competing phases.", "r²SCAN can give a metal moments that are too large, or that the real one lacks, and can choose the wrong order."], "values": {"unscreened_plasma_energy_of_free_electrons_eV": 6.18, "least_unscreened_plasma_energy_over_polarisations_eV": 6.0, "polarisation_of_plasmon_and_onset": "none, as they are those of the mean ε", "lowest_plasmon_eV": null, "interband_onset_eV": null, "reflectance_percent": {"450 nm": 73, "550 nm": 76, "633 nm": 76, "650 nm": 77}, "permittivity_at_633_nm": {"ε1": -27, "ε2": 45}, "interband_ε2": {"0.5 eV": 207, "0.75 eV": 114, "1 eV": 89, "1.25 eV": 69, "1.5 eV": 58, "2 eV": 43, "3 eV": 22, "5 eV": 6.0}, "plasmonic_quality_−ε1/ε2_at_633_nm": 0.6, "colour_CIELAB": {"L*": 90, "a*": 0, "b*": 2, "C*": 2}, "sunlight_absorbed_by_an_opaque_piece_percent": 22, "daylight_through_a_10_nm_film_percent": 8, "width_of_hyperbolic_range_eV": 0.0, "absorption_of_a_small_sphere_in_water_um2_per_um3": {"400 to 700 nm": 6.5, "700 to 1350 nm": 1.8}, "mean_interband_ε2_from_800_to_2500_nm": 96}, "structure": {"cell": {"a": 8.039, "c": 3.779}, "sites": [["Co", "2a", 0, 0, 0], ["Ru", "8i", 0.3373, 0, 0], ["Ir", "8h", 0.3331, 0.3331, 0]], "relaxed_in": "r²SCAN", "starting_structure": "a calculated one from the Alexandria database"}, "ground_state": {"method": "r²SCAN", "program": "dft", "energy_above_hull_meV_per_atom": 72, "magnetic_order": "ferromagnetic"}, "notes_on_the_results": {"notes": ["The free electrons' plasma energy is 6.18 eV (6.0 across c and 6.5 along c). The mean ε₁ first rises through zero at 9.48 eV, but with an ε₂ of 2.7 that is too damped to count as a plasmon. With such a loss a zero counts only if its width is under a fifth of its energy, and this one's width is more than that energy. The mean ε has no plasmon up to 24 eV.", "The mean ε₂ of the transitions between bands is already over 1 at 0.3 eV, the lowest energy that is looked at, so no onset is given.", "The absorption of a small sphere of it in water has no strong, clear peak between 0.5 and 5 eV, but rises to 40 μm² per μm³ by 5 eV. The sphere's plasmon needs ε₁ near −3.5 and a small ε₂."]}, "run_times": {"this_property": ["r²SCAN single point with independent-particle optics (9 atoms, 1,280 k-points, 640-point k-mesh for the optics, 161 bands, k·p interpolation between the k-points, spin-polarised): 53 s on 16 vCPUs (AMD EPYC)."]}}